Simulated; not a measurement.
{"formula": "Cs2EuCl4", "space_group": "I4/mmm", "property": "magnetic ground state among collinear orders", "method": {"name": "r²SCAN+rVV10", "program": "dft", "known_error": "On compounds whose moments are Eu's in our tests, it told rightly whether a magnet has a net moment or is an antiferromagnet in 40 of 65, gave a net moment to 25 of the 51 antiferromagnets, and gave moments to all 6 that have no magnetic order. Its competing phases and elements may have used any of our builds. Put on one zero, their energies agreed within 0.13 meV per atom in nine of ten, but about one magnetic run in fifty ended in another state."}, "notes": ["The moments are spins alone, and a site's is that within a sphere whose radius is about 0.4 of its atom's shortest bond.", "r²SCAN can make the volume of a compound of divalent Eu 5% too small.", "r²SCAN puts europium's filled 4f states too high, so the real gap may be much wider than r²SCAN's."], "caution": "Some of these results are doubtful; see the notes after them.", "values": {"magnetic_order": "ferromagnetic", "kind_of_order_is_decided_in_this_method": false, "net_moment_μB_per_formula_unit": 7.0, "magnetisation_T": 0.31, "site_moments_μB": {"Eu": 6.83}, "list_of_orders": [{"order": "parallel spins", "energy_meV_per_magnetic_atom": 0}, {"order": "spins opposed in none of the Eu–Eu pairs at 5.54 Å and all at 9.47 Å", "energy_meV_per_magnetic_atom": 0.0}, {"order": "spins opposed in half of the Eu–Eu pairs at 5.54 Å and half at 9.47 Å", "energy_meV_per_magnetic_atom": 1.7}, {"order": "spins opposed in all of the Eu–Eu pairs at 5.54 Å and half at 9.47 Å", "energy_meV_per_magnetic_atom": 3.3}]}, "structure": {"cell": {"a": 5.536, "c": 17.249}, "sites": [["Cs", "4e", 0, 0, 0.3588], ["Eu", "2a", 0, 0, 0], ["Cl", "4c", 0, 0.5, 0], ["Cl", "4e", 0, 0, 0.1638]], "relaxed_in": "r²SCAN+rVV10", "starting_structure": "a calculated one, made by putting other elements into a structure from the Materials Project or the Crystallography Open Database and relaxing it with the learned potential PET-OMat"}, "ground_state": {"method": "r²SCAN+rVV10", "program": "dft", "energy_above_hull_meV_per_atom": 25}, "notes_on_the_results": {"notes": ["By their coarse meshes of k-points, the list's energies can be several meV off.", "The magnetic order is undecided, since the lowest states are too close to rank with confidence. One of them has opposed spins and no net moment, and the values are for another. The pairs that Cl bridges at over 140° are Eu–Cl–Eu at 5.54 Å (180°).", "This is the lowest state found from four collinear starts. The list's distances and energies, per Eu, are from rougher runs with fewer k-points, on the structure relaxed from parallel spins. With the full k-points, and relaxed only where that promised a gain, the best other state lies within 0.1 meV per Eu of it. In the rougher runs, an opposed order at +3.3 meV per Eu has a gap in r²SCAN+rVV10 that is 0.06 eV wider than parallel spins'."]}}